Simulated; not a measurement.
{"formula": "GaP", "space_group": "F-43m", "property": "lattice thermal conductivity", "of": {"temperature_K": 600}, "method": {"name": "the phonons' Boltzmann equation with three-phonon, four-phonon and isotope scattering, and wave-like tunnelling between branches, on forces from r²SCAN", "program": "The DFT code, phono3py 4.13 and FourPhonon 1.3, with our own scripts for the force constants", "known_error": "In our test of r²SCAN near 300 K on 44 crystals that are bonded in three dimensions, it lay typically 13% above single crystals' measured values and 50% above polycrystals', and one in ten was off by a factor of 2."}, "notes": ["The conductivity is a mean over directions, for the perfect lattice as it is at 0 K, whether or not that survives to this temperature.", "The force constants were fitted to the forces in 76 randomly displaced supercells, with Born charges found by perturbation theory with r²SCAN.", "The strongest bonds set the cubic forces' share, which says little of a loosely held atom.", "The carriers' medians are weighted by the heat that each mode carries, and that of the free path needn't be the product of the other two. These medians follow whichever modes still carry the heat, so more scattering can raise them.", "Branches are counted from the lowest at each wavevector.", "The phonons' mesh has 9,261 wavevectors, and a listed mode's share of the heat is that of all its equivalent wavevectors together. The modes nearest Γ also stand for the longer waves that the mesh misses, so their shares, and those of the lowest frequencies, depend on the mesh. The four-phonon rates are sampled at random, so the lifetime and share of a mode that is scattered mostly that way can be far off.", "Tunnelling between branches is in the conductivity, and is left out of the shares of the heat and of the medians. Tunnelling isn't calculated again for any figure in grains, with one isotope or without four-phonon scattering.", "The grains' walls are taken to scatter every phonon.", "Wavevectors q are in the reciprocal axes of the conventional cell.", "The remaining notes are on the crystal's structure and ground state.", "The gap in r²SCAN is typically 20 to 30% too narrow, by our tests."], "structure": {"cell": {"a": 5.451}, "sites": [["Ga", "4a", 0, 0, 0], ["P", "4c", 0.25, 0.25, 0.25]], "relaxed_in": "r²SCAN", "starting_structure": "a measured one from the Crystallography Open Database"}, "values": {"conductivity_W_per_m_K": 42, "isotopically_pure_conductivity_W_per_m_K": 44, "conductivity_in_100_nm_grains_W_per_m_K": 15, "lattice_thermal_diffusivity_mm2_per_s": 21, "isochoric_heat_capacity_MJ_per_m3_K": 1.97, "heat_carriers": {"median_free_path_nm": 270, "median_speed_km_per_s": 3.3, "median_lifetime_ps": 72, "percent_of_heat_capacity_that_carries_half_the_heat": 1.6}, "frequency_below_which_heat_is_carried_cm-1": {"50%": 71, "90%": 121}, "percent_of_heat_by_frequency_cm-1": {"0 to 20": 5, "20 to 40": 10, "40 to 60": 13, "60 to 80": 30, "80 to 100": 19, "100 to 120": 12, "120 to 140": 3, "140 to 160": 2, "over 160": 5}, "percent_of_heat_by_branch": {"1": 34, "2": 34, "3": 32, "4": 0, "5": 0, "6": 0}, "modes_that_carry_the_most_heat": [{"branch": 3, "at": "q = (1/7, 1/21, 1/21)", "equivalent_wavevectors": 24, "frequency_cm-1": 60, "speed_km_per_s": 6.2, "lifetime_ps": 180, "percent_of_heat": 5.7}, {"branch": 1, "at": "q = (1/21, 1/21, 1/21)", "equivalent_wavevectors": 8, "frequency_cm-1": 17, "speed_km_per_s": 3.3, "lifetime_ps": 630, "percent_of_heat": 2.7}, {"branch": 2, "at": "q = (1/21, 1/21, 1/21)", "equivalent_wavevectors": 8, "frequency_cm-1": 17, "speed_km_per_s": 3.3, "lifetime_ps": 630, "percent_of_heat": 2.7}, {"branch": 1, "at": "q = (2/21, 2/21, 0)", "equivalent_wavevectors": 12, "frequency_cm-1": 25, "speed_km_per_s": 3.0, "lifetime_ps": 580, "percent_of_heat": 2.3}, {"branch": 2, "at": "q = (5/21, 1/7, 1/21)", "equivalent_wavevectors": 48, "frequency_cm-1": 65, "speed_km_per_s": 3.5, "lifetime_ps": 120, "percent_of_heat": 2.1}, {"branch": 3, "at": "q = (2/21, 2/21, 0)", "equivalent_wavevectors": 12, "frequency_cm-1": 52, "speed_km_per_s": 6.1, "lifetime_ps": 130, "percent_of_heat": 2.1}, {"branch": 3, "at": "q = (1/7, 1/7, 1/21)", "equivalent_wavevectors": 24, "frequency_cm-1": 81, "speed_km_per_s": 6.0, "lifetime_ps": 69, "percent_of_heat": 1.8}, {"branch": 3, "at": "q = (4/21, 2/21, 0)", "equivalent_wavevectors": 24, "frequency_cm-1": 79, "speed_km_per_s": 5.7, "lifetime_ps": 75, "percent_of_heat": 1.8}], "heat_capacity_weighted_anharmonic_linewidth_percent_of_frequency": 1.4, "cubic_forces_at_classical_thermal_displacements_percent_of_harmonic": 22, "four_phonon_percent_of_heat_carrying_phonons_scattering": 27, "tunnelling_percent_of_conductivity": 1}, "measured": ["The measured thermal conductivity of the lattice is about 110 W/(m K), at 300 K (quoted by Wang et al., Nanophotonics, 2024).", "Defects scatter too, so a real sample's value tends to lie below a perfect crystal's."], "ground_state": {"method": "r²SCAN", "program": "dft", "energy_above_hull_meV_per_atom": 0, "magnetic_order": "none"}, "notes_on_the_results": {"notes": ["The conductivity would be 45% higher without four-phonon scattering, and 3% lower in the relaxation-time approximation.", "Our own correction for the longest sound waves, which phono3py's mesh samples poorly, gives 6% of the conductivity.", "A separate calculation of its harmonic spectrum, by frozen waves, found no imaginary mode at its own wavevectors."]}, "run_times": {"this_property": ["Drawing of randomly displaced supercells: 1 s on 4 vCPUs (AMD EPYC).", "r²SCAN single point, 74 runs: from 6 s (18 atoms, 12 k-points) to 21 s (26 atoms, 18 k-points) on 4 vCPUs (AMD EPYC), summing to 16 min.", "r²SCAN single point, 6 runs: from 8 s (30 atoms, 3×3×3 k-mesh) to 15 s (30 atoms, 32 k-points) on 16 vCPUs (AMD EPYC), summing to 68 s.", "r²SCAN DFPT permittivity and Born charges with their ground state (2 atoms, 7×7×7 k-mesh, 8×8×8 k-mesh for the field's response in a reduced basis): 25 s on 4 vCPUs (Intel Xeon).", "phono3py and FourPhonon, phonon Boltzmann transport with three-phonon scattering and randomly sampled four-phonon processes, after a fit of force constants to given forces (2 atoms, 9,261 three-phonon q-points): 93 s on 16 vCPUs (AMD EPYC).", "Together these used 1.8 vCPU-hours."]}}